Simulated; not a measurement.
{"formula": "CaNiSi", "space_group": "P2_1/c", "property": "band gap", "method": {"name": "HSE06, without phonons or spin–orbit coupling", "program": "dft", "known_error": "In our tests HSE06 closed several narrow gaps, of up to 0.3 eV, and an optical one of 0.75 eV. A zero can also be false where the real crystal has a lower symmetry."}, "structure": {"cell": {"a": 5.905, "b": 5.929, "c": 7.291, "beta": 119.36}, "sites": [["Ca", "4e", 0.1978, 0.1392, 0.3903], ["Ni", "4e", 0.3862, 0.599, 0.3209], ["Si", "4e", 0.2762, 0.6421, 0.5723]], "relaxed_in": "r²SCAN", "starting_structure": "a calculated one, made by putting other elements into a structure from the Materials Project or the Crystallography Open Database and relaxing it with the learned potential PET-OMat"}, "values": {"band_gap_eV": 0.0}, "ground_state": {"method": "r²SCAN", "program": "dft", "energy_above_hull_meV_per_atom": 0, "band_gap_eV": 0.0, "magnetic_order": "none"}, "run_times": {"this_property": ["HSE06 single point with band energies (12 atoms, 80 k-points, bands at 7 k-points): 36 s on 16 vCPUs (AMD EPYC)."]}}